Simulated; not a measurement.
{"formula": "Pb5Ge3O11", "space_group": "P3", "property": "the elastic constants, and the bulk, shear and Young's moduli", "method": {"name": "small strains, starting from the crystal as relaxed in optB86b-vdW", "program": "VASP 6.6.1", "run_in": "optB86b-vdW", "as_run": ["VASP strained the relaxed crystal, in optB86b-vdW."], "in_general": "The cell is strained slightly along each independent direction, its atoms are relaxed, and the elastic constants are read from the stresses, in the ground state's own method and magnetic order. The moduli are Hill's means for a dense polycrystal at 0 K. They say how a perfect crystal gives at first, and nothing of when it yields or breaks. Our DFT code, VASP or ABINIT gives the forces and stresses, and our own scripts fit the constants to them. Outside our DFT code they also relax the atoms, and they correct VASP's stress for its cutoff."}, "notes": ["VASP strained the relaxed crystal, in optB86b-vdW."], "structure": {"cell": {"a": 10.262, "c": 10.733}, "sites": [["Pb", "1a", 0, 0, 0], ["Pb", "1a", 0, 0, 0.3288], ["Pb", "1a", 0, 0, 0.6555], ["Pb", "1b", "1/3", "2/3", 0.3248], ["Pb", "1b", "1/3", "2/3", 0.6641], ["Pb", "1b", "1/3", "2/3", 0.9918], ["Pb", "3d", 0.3964, 0.0666, 0.5104], ["Pb", "3d", 0.4099, 0.082, 0.1482], ["Pb", "3d", 0.4134, 0.3383, 0.8433], ["Ge", "3d", 0.0557, 0.7138, 0.1723], ["Ge", "3d", 0.0498, 0.3251, 0.8333], ["Ge", "3d", 0.0603, 0.7062, 0.4765], ["O", "3d", 0.0205, 0.6158, 0.3226], ["O", "3d", 0.0806, 0.8354, 0.8643], ["O", "3d", 0.1506, 0.5244, 0.83], ["O", "3d", 0.1719, 0.4258, 0.1629], ["O", "3d", 0.1763, 0.1599, 0.4907], ["O", "3d", 0.1925, 0.1449, 0.1646], ["O", "3d", 0.1922, 0.4538, 0.4803], ["O", "3d", 0.2915, 0.0513, 0.6951], ["O", "3d", 0.356, 0.0961, 0.9468], ["O", "3d", 0.4315, 0.4226, 0.0606], ["O", "3d", 0.4372, 0.4265, 0.5891]], "relaxed_in": "optB86b-vdW", "starting_structure": "a measured one from the Crystallography Open Database"}, "values": {"bulk_modulus_in_GPa": 39, "shear_modulus_in_GPa": 23, "Young's_modulus_in_GPa": 57}, "notes_on_the_results": {"notes": ["Elastic constants in GPa (atoms relaxed under strains of about 1%, x along a and y in the plane of a and b): C₁₁ = 67.0, C₁₂ = 24.9, C₁₃ = 19.4, C₃₃ = 92.8, C₄₄ = 20.1, C₁₄ = 0.0, C₁₅ = −1.6.", "A polycrystal, by Hill's mean: bulk modulus 39.1 GPa, shear modulus 22.6 GPa, Young's modulus 56.8 GPa, Poisson's ratio 0.26."]}, "run_times": {"this_calculation": ["The learned potential PET-OMat, finite-difference Hessian to precondition DFT's relaxation, 5 runs (57 atoms): 26 to 53 s each on 4 vCPUs (Intel Xeon), summing to 3.7 min.", "VASP, optB86b-vdW relaxation in a fixed cell for the elastic constants, 5 runs (57 atoms, 3×3×3 k-mesh): from 29 min (2 steps) to 1.7 h (5 steps) on 32 vCPUs, summing to 5.6 h.", "Together these used 181 vCPU-hours."]}}